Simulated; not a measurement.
{"formula": "KCuInCl6", "space_group": "C2", "property": "magnetic ground state among collinear orders", "method": {"name": "r²SCAN+rVV10", "program": "dft", "known_error": "On insulators without a U in our tests, it told rightly whether a magnet has a net moment or is an antiferromagnet in 124 of 135, missed measured ordered moments by 0.4 μB on average, and gave an order to 9 of 22 that really have none. Its competing phases and elements may have used any of our builds. Put on one zero, their energies agreed within 0.13 meV per atom in nine of ten, but about one magnetic run in fifty ended in another state."}, "notes": ["The moments are spins alone, and a site's is that within a sphere whose radius is about 0.4 of its atom's shortest bond.", "A label such as Cl1 counts that element's sites, in the structure's order.", "Without a U, the gap in r²SCAN+rVV10 of a compound with moments on an open d shell can be several times too narrow."], "caution": "Some of these results are doubtful; see the notes after them.", "structure": {"cell": {"a": 6.735, "b": 10.647, "c": 6.743, "beta": 94.92}, "sites": [["K", "2a", 0, 0, 0], ["Cu", "2b", 0, 0.6866, 0.5], ["In", "2b", 0, 0.3421, 0.5], ["Cl", "4c", 0.1242, 0.531, 0.7116], ["Cl", "4c", 0.182, 0.2038, 0.7417], ["Cl", "4c", 0.1812, 0.836, 0.6859]], "relaxed_in": "r²SCAN+rVV10", "starting_structure": "a calculated one from the Alexandria database"}, "values": {"magnetic_order": "ferromagnetic", "kind_of_order_is_decided_in_this_method": false, "net_moment_μB_per_formula_unit": 1.0, "magnetisation_T": 0.048, "site_moments_μB": {"Cu": 0.6, "Cl1": 0.08, "Cl3": 0.08}, "list_of_orders": [{"order": "spins opposed in none of the Cu–Cu pairs at 6.30 Å and half at 6.74 Å", "energy_meV_per_magnetic_atom": -0.1}, {"order": "spins opposed in half of the Cu–Cu pairs at 6.30 Å and all at 6.74 Å", "energy_meV_per_magnetic_atom": -0.1}, {"order": "spins opposed in half of the Cu–Cu pairs at 6.30 Å and half at 6.74 Å", "energy_meV_per_magnetic_atom": -0.1}, {"order": "parallel spins", "energy_meV_per_magnetic_atom": 0}, {"order": "spins opposed in all of the Cu–Cu pairs at 6.30 Å and none at 6.74 Å", "energy_meV_per_magnetic_atom": 0.1}]}, "ground_state": {"method": "r²SCAN+rVV10", "program": "dft", "energy_above_hull_meV_per_atom": 24}, "notes_on_the_results": {"notes": ["By their coarse meshes of k-points, the list's energies can be several meV off.", "The lowest orders that were compared lie within 1 meV per magnetic atom of each other, so in this method the crystal would order only below about 10 K, if at all, unless other pairs of spins couple more strongly.", "The magnetic order is undecided, since the lowest states are too close to rank with confidence. One of them has opposed spins and no net moment, and the values are for another.", "No state is clearly lower than this one, of those found from seven collinear starts. The list's distances and energies, per Cu, are from rougher runs with fewer k-points, on the structure relaxed from parallel spins. With the full k-points, and relaxed only where that promised a gain, the best other state lies 0.1 meV per Cu lower. That is so slight that parallel spins are shown by convention. The gap depends on the order: in r²SCAN+rVV10 and on the same k-points, another state, with opposed spins and no net moment, has a gap that is 0.07 eV wider. The list leaves out further states, from +0.1 up."]}}